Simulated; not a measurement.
{"formula": "Nb4SnC2Se", "space_group": "P-6m2", "property": "electric field gradients and quadrupole couplings", "method": {"name": "r²SCAN", "program": "dft", "known_error": "In our tests on 74 crystals, 83 quadrupole couplings of various elements lay typically 10% from the measured ones, and within 25% four times in five, though small ones can be far off."}, "notes": ["The gradients are for atoms at rest. Vzz is the tensor's principal value of largest size. A coupling is the size of eQVzz/h, for the isotope's tabulated quadrupole moment Q (Stone, IAEA, INDC(NDS)-0833, 2021). A site's number counts its element's sites in the structure's order.", "Spin–orbit coupling is left out, which can move the gradients at and beside Sn. In our tests it moved some heavy elements' by next to nothing, and Bi's in Bi₂Se₃ by over half."], "caution": "Some of these results are doubtful; see the notes after them.", "structure": {"cell": {"a": 3.324, "c": 12.849}, "sites": [["Nb", "2g", 0, 0, 0.3499], ["Nb", "2h", "1/3", "2/3", 0.1795], ["Sn", "1a", 0, 0, 0], ["C", "2i", "2/3", "1/3", 0.264], ["Se", "1d", "1/3", "2/3", 0.5]], "relaxed_in": "r²SCAN", "starting_structure": "a calculated one from the Open Quantum Materials Database"}, "values": {"sites": {"Nb1": {"Vzz_1e21_V_per_m2": 2.09, "asymmetry": 0.0, "Vzz_axis": "along c", "isotope": "93Nb", "quadrupole_coupling_size_MHz": 16.2, "highest_NQR_line_MHz": 2.7}, "Nb2": {"Vzz_1e21_V_per_m2": 1.78, "asymmetry": 0.0, "Vzz_axis": "along c", "isotope": "93Nb", "quadrupole_coupling_size_MHz": 13.8, "highest_NQR_line_MHz": 2.29}, "Sn": {"Vzz_1e21_V_per_m2": -27.0, "asymmetry": 0.0}, "C": {"Vzz_1e21_V_per_m2": 0.3, "asymmetry": 0.0}, "Se": {"Vzz_1e21_V_per_m2": 8.5, "asymmetry": 0.0}}}, "ground_state": {"method": "r²SCAN", "program": "dft", "energy_above_hull_meV_per_atom": 32, "magnetic_order": "none"}, "notes_on_the_results": {"notes": ["By Löwdin's projections, Nb1's d orbitals hold 4.15 electrons, and dxy + dx²−y² − (dxz + dyz)/2 − dz² is +0.08, with z along the axis of Vzz; Nb2's d orbitals hold 4.21 electrons, and dxy + dx²−y² − (dxz + dyz)/2 − dz² is −0.07, with z along the axis of Vzz. These counts move charge from anions to cations, so they compare only between sites with like neighbours, and to about 0.03 electron. A positive imbalance makes Vzz more positive, but uneven p orbitals, which aren't counted, often outweigh it.", "At Sn, C and Se, a coarser mesh of k-points may change the gradient by up to a quarter, or by 0.04 × 10²¹ V/m² where it is small."]}, "run_times": {"this_property": ["r²SCAN single point with electric field gradients (8 atoms, 4,375 k-points): 16 s on 16 vCPUs (AMD EPYC).", "r²SCAN single point with electric field gradients (8 atoms, 1,805 k-points): 31 s on 4 vCPUs (AMD EPYC).", "r²SCAN single point (8 atoms, 900 k-points): 30 s on 4 vCPUs (AMD EPYC).", "Together these used 8.3 vCPU-minutes."]}}